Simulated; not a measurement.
{"subject": "Segregation of F as an interstitial to the coincidence interface of Al-terminated θ-CuAl2(001) with two sheets of graphene", "series": ["Guests as interstitials at the coincidence interface of Al-terminated θ-CuAl2(001) with two sheets of graphene, in which the guest changes", "F as an interstitial at the interfaces of CuAl2 (θ phase), in which the other material or the faces that meet changes"], "method": "Plane-wave PAW r²SCAN+rVV10, at a cutoff of 570 eV, with no spin–orbit coupling, zero-point energy or entropy. The periodic cell has 170 sites and one guest for every 1.08 nm² of the interface, 8.5 Å from its images. Its size is fixed, and its second interface, whose atoms are held, is 13.3 Å away across the CuAl2. The learned potential PET-MAD proposed forms at the interface from 66 starts. r²SCAN+rVV10 relaxed 6 of those forms, mostly the likeliest to be lowest. The perfect crystal, in a cell of 96 sites, was searched likewise. Throughout, the perfect crystal included, the guest is an added atom. It may prefer another sort of site, which isn't compared here. A guest beside a vacancy wasn't tried, and a large one may lie lower there. Nor was it tried on the sites of the C or inside that, where it may lie lower. Relaxations ran to 0.015 eV/Å, looser than the program's default, on 5 k-points with a Gaussian smearing of 0.25 eV. Each energy is a single point on 27 k-points, at a smearing of 0.15 eV, with a search for lower electronic states, extrapolated to no smearing. In those the program solves a few k-points and interpolates to the rest, which isn't its default, and the search's trials take a coarser mesh. The other cells' meshes are about as dense. The other methods are such single points on r²SCAN+rVV10's lowest structures, scaled to their own volume of CuAl2: rev-vdW-DF2 (510 eV, lengths × 1.0121) and RPBE+D4 (510 eV, lengths × 0.9952). Neighbours are an element's atoms up to 1.25 times as far as its nearest. A Bader charge is left out where the program warned that the basins are ill-defined. A segregation energy is a form's energy less that of the guest's lowest form in the perfect crystal, so a negative one means that the interface binds it. Whether the guest would dissolve or precipitate isn't tested.", "known_errors": "In our tests on 6 cases at interfaces, twice the area moved the lowest segregation energy by 0.04 eV on average (8% of the mean size, and at most 0.11 eV), and the change in the work of separation by 0.07 eV on average (8% of the mean size, and at most 0.18 eV). Harder searches on other potentials found a form over 0.05 eV lower, in the bulk or at the interface, in none of 20 random cases, and on the faces in 4 of 20. None of those tests had a compound wire or SiO2. An added guest in a conducting compound has many forms. ", "lab_check": "Too few measurements could be compared to pass or fail our segregation energies at interfaces. Against the only one, a loosely measured enthalpy at Al's interface with Al₂O₃, r²SCAN bound the guest too weakly, by 57% of the measured size.", "clean_interface": {"method": "r²SCAN+rVV10", "surface_cells_of_wire_and_partner": [3, 20], "angle_between_their_shortest_lattice_vectors_deg": 15.0, "wire_strain_percent": 0, "partner_principal_strains_percent": [3.5, -0.4], "wire_thickness_A": 13.3, "partner_thickness_A": 6.5, "wire_atoms_in_a_full_layer": 18, "wire_atoms_added_at_the_interface": 0, "wires_outer_layers": [{"atoms": 12, "spacing_from_the_partners_first_layer_A": 3.49}, {"atoms": 6, "spacing_from_the_partners_first_layer_A": 4.45}], "pairs_across_the_interface": {"Al-C": {"shortest_A": 3.5}, "Cu-C": {"shortest_A": 4.48}}, "work_of_separation_J_m2": 0.35, "work_of_parting_one_layer_within_the_wire_J_m2": 2.4, "found_by": "learned potentials' searches over translations and the number of the wire's formula units, with the lowest forms relaxed in r²SCAN+rVV10. The orientation and termination were chosen, and the interface was kept sharp."}, "doubts": ["Some of these results are doubtful; see the notes after them."], "in_the_perfect_crystal": [{"form": "interstitial", "r²SCAN+rVV10": {"nearest_site_of_the_clean_cell_A": 1.35, "guest_to_neighbours_A": {"Al": [1.77, 1.77]}, "guest_Voronoi_volume_A3": 12.6, "largest_move_of_the_host_A": 0.42, "guest_Bader_charge_e": -1.06}}, {"form": "interstitial", "r²SCAN+rVV10": {"nearest_site_of_the_clean_cell_A": 1.42, "guest_to_neighbours_A": {"Al": [1.81, 1.81], "Cu": [2.34, 2.34]}, "guest_Voronoi_volume_A3": 11.1, "largest_move_of_the_host_A": 0.39, "guest_Bader_charge_e": -1.05, "above_the_lowest_eV": 1.2}}], "at_the_interface": [{"form": "interstitial, 0.8 Å from the plane", "such_places_per_nm2": 1.86, "r²SCAN+rVV10": {"nearest_site_of_the_clean_cell_A": 1.61, "guest_to_neighbours_A": {"Al": [1.82, 1.83]}, "guest_Voronoi_volume_A3": 15.9, "largest_move_of_the_host_A": 0.23, "segregation_energy_eV": -1.35}}, {"form": "interstitial, 0.8 Å from the plane", "such_places_per_nm2": 1.86, "r²SCAN+rVV10": {"nearest_site_of_the_clean_cell_A": 1.56, "guest_to_neighbours_A": {"Al": [1.83, 1.84]}, "guest_Voronoi_volume_A3": 15.7, "largest_move_of_the_host_A": 0.3, "segregation_energy_eV": -1.31}}, {"form": "interstitial, 0.8 Å from the plane", "such_places_per_nm2": 0.93, "r²SCAN+rVV10": {"nearest_site_of_the_clean_cell_A": 1.57, "guest_to_neighbours_A": {"Al": [1.83, 1.84]}, "guest_Voronoi_volume_A3": 16.1, "largest_move_of_the_host_A": 0.3, "segregation_energy_eV": -1.3}}, {"form": "interstitial, 0.6 Å from the plane", "such_places_per_nm2": 1.86, "r²SCAN+rVV10": {"nearest_site_of_the_clean_cell_A": 1.95, "guest_to_neighbours_A": {"Al": [1.86, 1.88]}, "guest_Voronoi_volume_A3": 15.6, "largest_move_of_the_host_A": 0.34, "guest_Bader_charge_e": -1.0, "segregation_energy_eV": -0.81}}, {"form": "interstitial, 0.6 Å from the plane", "such_places_per_nm2": 1.86, "r²SCAN+rVV10": {"nearest_site_of_the_clean_cell_A": 1.98, "guest_to_neighbours_A": {"Al": [1.84, 1.91]}, "guest_Voronoi_volume_A3": 15.8, "largest_move_of_the_host_A": 0.38, "guest_Bader_charge_e": -1.0, "segregation_energy_eV": -0.78}}], "lowest_form": {"segregation_energy_eV": {"r²SCAN+rVV10": -1.35, "rev-vdW-DF2": -1.07, "RPBE+D4": -1.53}, "agreement": "The methods agree on the sign. In r²SCAN+rVV10, rev-vdW-DF2 and RPBE+D4 the interface binds the guest. They span 0.46 eV, or 30% of the largest."}, "cohesion": {"method": "The cell is parted between its two materials by 13 Å of vacuum, with a dipole correction, and relaxed. The change in the work of separation is the guest's energy on the faces less that in its lowest form at the interface (Rice and Wang's measure), so a positive one strengthens it and a negative one embrittles it. This is ideal brittle parting, with no plasticity, and it matters only as far as the guest gathers there. r²SCAN+rVV10 relaxed 4 of the potential's forms on the faces. The two materials stay joined at the cell's second interface.", "lab_check": "This sort missed its lab check, of the sign of a guest's effect on adhesion. With the guest in the lowest form that counted on either face, r²SCAN (in some cases r²SCAN+rVV10) had the right sign in 12 of 13 cases where it lowers a measured adhesion, and in 6 of 11 where it raises one (3 of 11 before we found values on oxides' faces unsound, and stopped counting them). With the guest kept on the wire's face those were 9 of 13 and 9 of 11. Most of the measurements are loose, and a bare face can be far more reactive than a real one.", "doubts": ["Some of these results are doubtful; see the notes after them."], "with_the_guest_on_the_face_of_the_wire": {"form": "added, 1.1 Å beyond the outermost plane of the face of CuAl2", "r²SCAN+rVV10": {"guest_to_neighbours_A": {"Al": [1.85, 1.85]}, "largest_move_of_the_host_A": 0.2, "guest_Bader_charge_e": -1.0, "change_in_work_function_eV": -0.11, "segregation_energy_eV": -1.41}, "change_in_work_of_separation_eV_per_guest": {"r²SCAN+rVV10": -0.05, "rev-vdW-DF2": -0.1, "RPBE+D4": -0.16}, "at_this_coverage": {"r²SCAN+rVV10": {"J_m2": -0.01, "percent_of_the_clean_work": -2.1}}, "agreement": "In rev-vdW-DF2 and RPBE+D4 it lowers the work of separation of the interface. In r²SCAN+rVV10 the value is within 0.05 eV of zero. They span 0.11 eV, or 69% of the largest."}, "with_the_guest_on_the_face_of_the_other_material": {"form": "added, 1.9 Å beyond the outermost plane of the face of C", "r²SCAN+rVV10": {"guest_to_neighbours_A": {"C": [1.52]}, "largest_move_of_the_host_A": 1.34, "guest_Bader_charge_e": -0.6, "change_in_work_function_eV": 1.08, "segregation_energy_eV": 2.27}, "change_in_work_of_separation_eV_per_guest": {"r²SCAN+rVV10": 3.63, "rev-vdW-DF2": 3.29, "RPBE+D4": 3.26}, "at_this_coverage": {"r²SCAN+rVV10": {"J_m2": 0.54, "percent_of_the_clean_work": 154.3}}, "agreement": "The methods agree on the sign. In r²SCAN+rVV10, rev-vdW-DF2 and RPBE+D4 it raises the work of this parting, which isn't the easiest. They span 0.37 eV, or 10% of the largest."}, "notes_on_the_results": {"doubts": ["In RPBE+D4, on the faces, the program questioned a state or an energy (dispersion_reference_change)."]}}, "structure": {"about": "The lowest form at the interface, relaxed in r²SCAN+rVV10, in Å, from the guest outwards. The interface is normal to z.", "cell": [[5.99, 5.99, 0.0], [-11.981, 5.99, 0.0], [-0.42, -0.42, 19.72]], "atoms": "F 0.00 0.00 0.00; Al -1.07 -1.05 -1.04; Al 1.03 1.06 -1.07; C -0.32 1.10 2.57; C 1.07 0.70 2.56; C -1.33 0.10 2.56; C -0.92 -1.29 2.54; C 1.48 -0.69 2.55; C 0.47 -1.70 2.54; Al 2.23 -2.18 -1.08; Al -2.22 2.26 -1.06; Al 0.94 -0.91 -3.23; Al -0.95 0.98 -3.22; Cu 0.04 -2.96 -1.96; Cu -3.00 0.07 -1.94; Cu 3.00 0.01 -1.96; Cu -0.02 3.04 -1.93; C -0.73 2.50 2.55; C 2.07 1.70 2.53; C -2.72 0.50 2.54; C -1.92 -2.30 2.53; C 2.87 -1.10 2.54; C 0.88 -3.09 2.54; C 0.28 3.50 2.53; C 1.67 3.10 2.53; C -2.12 2.90 2.54; Al -2.05 -2.02 -3.34; C -3.12 1.90 2.53; Al 2.07 2.10 -3.33; C 3.47 1.30 2.52; Al -3.89 -2.06 -1.03; C -3.72 -0.50 2.53; Al 3.94 2.09 -1.02; C -3.32 -1.89 2.53; C 3.87 -0.10 2.53; C -1.52 -3.69 2.52; C -0.13 -4.09 2.53; C 3.27 -2.49 2.54; C 2.27 -3.49 2.54; Al 5.08 -0.91 -1.03; Al -5.09 0.99 -1.03; Cu 0.02 -2.96 -4.41; Cu -3.00 0.05 -4.40; Cu 3.00 0.03 -4.41; Cu -0.01 3.04 -4.40; Al 2.07 -3.91 -3.29; Al 3.96 -2.02 -3.30; Al -3.95 2.10 -3.29; Al -2.06 3.99 -3.28; C -2.52 4.29 2.52; C -4.51 2.30 2.52; C -5.11 -0.10 2.52; Al 4.05 -4.00 -0.97; Al -0.95 -0.91 -5.63; Al 0.95 0.99 -5.63; Al -4.04 4.08 -0.96; C 0.13 -0.41 5.82; C 5.26 -0.50 2.52; C -1.26 -0.01 5.82; C 1.13 0.59 5.83; C 4.67 -2.89 2.52; Al -5.05 -0.90 -3.24; Al 5.05 0.98 -3.26; C 2.67 -4.89 2.52; C 0.54 -1.80 5.83; C -5.52 1.30 2.51; C 0.74 1.98 5.84; C -1.67 1.37 5.84; Al 2.03 -1.97 -5.63; Al -2.02 2.06 -5.61; C -2.26 -1.02 5.85; C -0.66 2.38 5.89; C 2.53 0.19 5.88; C 5.67 -1.89 2.52; C 1.92 -2.22 5.82; C -0.47 -2.81 5.89; C -1.87 -2.41 5.84; C -3.92 4.70 2.51; C -4.92 3.69 2.51; C 2.93 -1.22 5.86; C -6.12 -1.10 2.52; C 1.73 2.98 5.82; C 6.27 0.50 2.53; C -3.06 1.79 5.82; C 3.54 1.19 5.83; C -3.66 -0.61 5.89; Cu 6.00 -2.95 -2.03; C -1.07 3.78 5.85; Al -6.93 -0.85 -1.02; Al 6.92 0.93 -1.04; C 3.13 2.58 5.81; C -4.07 0.79 5.84; Al -3.97 -1.99 -5.62; Al 3.97 2.07 -5.63; C 2.33 -3.61 5.81; C -0.06 -4.21 5.88; Cu 0.00 -2.94 -6.81; C 4.33 -1.61 5.83; Cu -3.00 0.03 -6.80; Cu -0.01 3.03 -6.80; Cu 3.00 0.05 -6.82; C -3.46 3.18 5.81; C -6.91 1.70 2.51; C 1.33 -4.61 5.84; C -2.46 4.17 5.84; Al 5.03 -0.92 -5.65; Al -5.03 1.00 -5.65; Al -0.96 5.07 -5.64; C -4.67 -1.62 5.84; C 4.92 0.78 5.83; Al 6.94 -0.91 -3.31; Al -6.93 0.99 -3.31; C 5.33 -0.61 5.81; Al 3.96 -3.91 -5.66; C -7.51 -0.69 2.51; Al -3.95 4.00 -5.66; C 3.72 -4.01 5.82; Cu 6.00 -2.95 -4.46; C 7.66 0.10 2.52; C -5.46 1.18 5.83; C 4.72 -3.01 5.86; Al 0.95 -0.89 -8.01; Al -0.96 0.98 -8.00; C -7.91 0.70 2.51; C -4.85 3.59 5.83; C -6.06 -1.21 5.82; Al -2.05 -2.01 -8.00; Al 2.04 2.09 -8.00; Cu 2.61 -0.32 8.13; Cu -0.51 2.54 8.14; C -2.86 5.57 5.89; C -5.86 2.58 5.88; C -6.46 0.18 5.82; Cu -0.38 -3.32 8.13; Cu -3.50 -0.45 8.14; C 6.72 -1.02 5.83; Al 6.96 1.01 -5.65; Al 2.06 -3.88 -8.00; Al 3.95 -1.98 -8.02; Al -3.94 2.08 -8.01; Al -2.05 3.99 -8.00; Cu 8.99 0.04 -2.02; Al 0.52 0.56 9.39; Al -5.06 -0.92 -8.00; Al 5.05 1.00 -8.01; Cu 6.00 -2.95 -6.84; Al -1.40 -1.33 9.38; Cu 0.01 -2.94 -9.22; Cu -0.03 3.02 -9.20; Cu -3.02 0.02 -9.21; Cu 3.01 0.06 -9.22; C 7.72 -0.01 5.88; C -7.85 0.59 5.83; Al 1.64 -2.39 9.38; Al -2.51 1.63 9.39; Cu 8.99 0.04 -4.45; Al 3.55 1.70 9.38; Cu 5.62 -3.33 8.13; Al 4.65 -1.29 9.38; Al -1.38 4.64 9.38; Al 6.94 -0.89 -8.02; Al -6.93 1.00 -8.02; Al -4.42 -2.46 9.39; Al -5.49 0.57 9.39; Al 3.55 -4.29 9.38; Al -4.34 3.60 9.38; Cu 8.99 0.05 -6.83; Cu 6.00 -2.93 -9.23; Al 6.55 0.61 9.37; Cu 8.61 -0.33 8.13; Cu 9.00 0.06 -9.22"}, "notes_on_the_results": {"doubts": ["In RPBE+D4, at the interface, the program questioned a state or an energy (dispersion_reference_change)."]}, "run_times": ["r²SCAN+rVV10 stresses of the perfect crystal, for its lattice, in the DFT code (6 atoms): 122 s on 16 vCPUs (AMD EPYC).", "relaxations with the learned potential PET-MAD, which propose the guest's sites, 4 runs (96 to 170 atoms): 126 to 528 s each on 16 vCPUs (AMD EPYC, Intel Xeon).", "r²SCAN+rVV10 relaxation, 19 runs (96 to 171 atoms): 246 to 5,157 s each on 8 vCPUs (AMD EPYC, Intel Xeon).", "r²SCAN+rVV10 single point, with a search for lower electronic states, in the DFT code, 3 runs (96 to 97 atoms): 666 to 2,444 s each on 8 vCPUs (Intel Xeon).", "rev-vdW-DF2 stresses of the perfect crystal, for its lattice, in the DFT code (6 atoms): 88 s on 16 vCPUs (AMD EPYC).", "rev-vdW-DF2 single point, with a search for lower electronic states, in the DFT code, 2 runs (96 to 97 atoms): 633 to 670 s each on 8 vCPUs (Intel Xeon).", "RPBE+D4 stresses of the perfect crystal, for its lattice, in the DFT code (6 atoms): 64 s on 16 vCPUs (AMD EPYC).", "RPBE+D4 single point, with a search for lower electronic states, in the DFT code, 2 runs (96 to 97 atoms): 224 to 1,126 s each on 8 vCPUs (AMD EPYC, Intel Xeon).", "r²SCAN+rVV10 single point, with a search for lower electronic states, in the DFT code, 6 runs (170 to 171 atoms): 567 to 1,459 s each on 16 vCPUs (AMD EPYC, Intel Xeon).", "rev-vdW-DF2 single point, with a search for lower electronic states, in the DFT code, 2 runs (170 to 171 atoms): 303 to 309 s each on 16 vCPUs (AMD EPYC, Intel Xeon).", "RPBE+D4 single point, with a search for lower electronic states, in the DFT code, 2 runs (170 to 171 atoms): 283 to 451 s each on 16 vCPUs (Intel Xeon).", "r²SCAN+rVV10 single point, with a search for lower electronic states, in the DFT code, 4 runs (170 to 171 atoms): 56 to 63 s each on one H100.", "rev-vdW-DF2 single point, with a search for lower electronic states, in the DFT code, 3 runs (170 to 171 atoms): 29 to 32 s each on one H100.", "RPBE+D4 single point, with a search for lower electronic states, in the DFT code, 3 runs (170 to 171 atoms): 30 to 38 s each on one H100."]}